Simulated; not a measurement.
{"formula": "Ca2MgAg3Sn4", "space_group": "P-4m2", "property": "orbital make-up of the electronic states", "method": {"name": "r²SCAN, with Löwdin's projections of the states", "program": "our DFT code", "known_error": "In our tests on 61 crystals, our DFT code and VASP agreed within 0.05 eV on a centre and 1 point on a share nine times in ten, but another choice of orbitals often changes a share by 10 to 60% of itself, and typically moves a centre by 0.1 eV, or by 0.3 for an early metal's d and 0.7 for a metal's p."}, "notes": ["Our DFT code projects the states on free atoms' orbitals, made orthogonal by Löwdin's method, and our own script averages over energy, so counts and shares are approximate.", "A shell's centre is the mean energy of the middle 80% of its filled states, over all its element's atoms, and its marks are the means around their 10% and 90% points. Its count includes its share of the bonds, so a formally empty shell has one too.", "Energies are from the Fermi level, and states are counted down to −12 eV, or −17 for Sn 5s and Sn 5p. A shell may have gaps between its marks, so its centre is a mean and needn't be a level. Weight in a distant band can pull a mark far out, and the centre too.", "Densities of states are of both spins, and are converged to about 5%, except beside narrow peaks and in dips. Those at the Fermi level are averaged over about 0.1 eV, so beside a steep edge they take in its tail.", "The rest of the states lies in shells that aren't named, such as most elements' outer s, or in no orbital, as between the atoms. Most metals' empty p shells aren't projected on, so their neighbours' counts and shares take in part of that weight.", "The empty d shell of Ca is projected on for the shares, and not for the counts.", "The d shell of Ca is wide enough to take in part of the neighbours' states, so its weight at the Fermi level can be too high.", "These states are calculated without spin–orbit coupling, which would split Sn 5p.", "The remaining notes are on the crystal's structure and ground state.", "r²SCAN puts grey tin, the reference for Sn, about 0.1 eV per atom too far below white tin, the metal (against the real difference in Mehl et al., arXiv:2010.07168). So a metal's formation energy can be about 0.1 eV too high for each Sn atom, as our fit to measured intermetallics also finds, with a wide scatter. That changes its energy above the hull only where elemental Sn is a competing phase."], "values": {"filled_shells": {"Ag 4d": {"electrons_per_atom": 9.8, "centre_eV": -5.17, "lower_mark_eV": -5.8, "upper_mark_eV": -4.2}, "Sn 5s": {"electrons_per_atom": 1.6, "centre_eV": -7.32, "lower_mark_eV": -9.5, "upper_mark_eV": -2.6}, "Sn 5p": {"electrons_per_atom": 3.5, "centre_eV": -2.43, "lower_mark_eV": -6.0, "upper_mark_eV": -0.5}}, "states_at_the_fermi_level_per_eV_per_atom": 0.32, "mean_states_per_eV_per_atom_in_ranges_from_the_fermi_level": {"−1.5 to 0 eV": 0.48, "−0.3 to 0 eV": 0.33, "0 to 0.3 eV": 0.28, "0 to 1.5 eV": 0.21}, "shares_at_the_fermi_level_percent": {"Sn 5p": 63, "Ca 3d": 15, "Sn 5s": 6, "Ag 4d": 6, "the rest": 10}, "states_at_the_fermi_level_per_eV_per_atom_of_its_element": {"Ca 3d": 0.25, "Ag 4d": 0.062, "Sn 5s": 0.047, "Sn 5p": 0.5}}, "structure": {"cell": {"a": 4.416, "c": 12.613}, "sites": [["Ca", "2g", 0, 0.5, 0.2476], ["Mg", "1a", 0, 0, 0], ["Ag", "1b", 0.5, 0.5, 0], ["Ag", "2g", 0, 0.5, 0.6453], ["Sn", "1c", 0.5, 0.5, 0.5], ["Sn", "1d", 0, 0, 0.5], ["Sn", "2g", 0, 0.5, 0.8571]], "relaxed_in": "r²SCAN", "starting_structure": "a calculated one from the Alexandria database"}, "ground_state": {"method": "r²SCAN", "program": "our DFT code", "energy_above_hull_meV_per_atom": 42, "magnetic_order": "none"}, "notes_on_the_results": {"notes": ["Within 1.5 eV of the Fermi level the density of states, per eV and atom and averaged over about 0.1 eV, is highest (0.58) at −0.70 eV. Within 1.5 eV of the Fermi level it is lowest (0.092) at +1.25 eV."]}, "run_times": {"this_property": ["Our DFT code, r²SCAN single point with density of states, 2 runs (10 atoms, 192 k-points, 1,350-point k-mesh for the density of states): 35 to 42 s each on 16 vCPUs (Intel Xeon).", "Of these, the runs added for the analysis of the shells (methods run: r²SCAN) used 11 vCPU-minutes.", "Of these, the runs added for the analysis of the Fermi level (methods run: r²SCAN) used 9.3 vCPU-minutes.", "A calculation may also rest on runs that weren't added for it."]}}